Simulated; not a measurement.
{"formula": "NbPt12Al3", "space_group": "P4/mmm", "property": "plasma frequency and Fermi velocity", "method": {"name": "r²SCAN", "program": "The DFT code and BoltzTraP2 26.3.1", "known_error": "In our tests on 28 metals, its plasma frequencies missed the measured ones by 13% in the median and were mostly too high, most of all in the magnets Fe and FeSn, at 1.7 and 2.6 times the measured."}, "notes": ["BoltzTraP2 interpolated the bands from 588 irreducible k-points. The sums over the Fermi surface are at 300 K, without spin–orbit coupling. The plasma frequency is Drude's, unscreened. All electrons are taken to have one mean free path λ, which isn't calculated. Correlations that make electrons heavier are left out."], "structure": {"cell": {"a": 3.917, "c": 15.612}, "sites": [["Nb", "1a", 0, 0, 0], ["Pt", "1c", 0.5, 0.5, 0], ["Pt", "1d", 0.5, 0.5, 0.5], ["Pt", "2h", 0.5, 0.5, 0.2508], ["Pt", "4i", 0, 0.5, 0.1257], ["Pt", "4i", 0, 0.5, 0.3763], ["Al", "1b", 0, 0, 0.5], ["Al", "2g", 0, 0, 0.259]], "relaxed_in": "r²SCAN", "starting_structure": "a calculated one from the Alexandria database"}, "values": {"plasma_frequency_eV": 2.85, "rms_fermi_velocity_1e5_m_per_s": 3.22, "resistivity_times_mean_free_path_1e-16_ohm_m2": 21.6, "lowest_plasma_frequency_eV": 2.49, "highest_plasma_frequency_eV": 3.01, "resistivity_times_mean_free_path_along_best_axis_1e-16_ohm_m2": 19.3, "resistivity_times_mean_free_path_along_worst_axis_1e-16_ohm_m2": 28.4}, "ground_state": {"method": "r²SCAN", "program": "dft", "energy_above_hull_meV_per_atom": 2, "magnetic_order": "none"}, "notes_on_the_results": {"notes": ["The plasma frequency is 3.01 eV in the ab plane and 2.49 along c, with a root mean square of 2.85. On their own k-mesh, these sums have 0.45 states per eV and atom at the Fermi level.", "The resistivity times λ is 19.3 × 10⁻¹⁶ Ω m² in the ab plane and 28.4 along c, with a harmonic mean of 21.6."]}, "run_times": {"this_property": ["r²SCAN single point with band energies, 7 runs (16 atoms, 196 k-points): from 9 s (bands at 44 k-points) to 38 s (bands at 320 k-points) on 16 vCPUs, summing to 3.1 min.", "BoltzTraP2, band interpolation and Boltzmann transport, 4 runs (16 atoms): from 3 s (12 bands, 44 irreducible k-points) to 5 s (11 bands, 588 irreducible k-points) on 4 vCPUs (Intel Xeon), summing to 15 s.", "Together these used 50 vCPU-minutes."]}}